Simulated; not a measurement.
{"formula": "NiAg2Zn3", "space_group": "Cmmm", "property": "plasma frequency and Fermi velocity", "method": {"name": "r²SCAN", "program": "The DFT code and BoltzTraP2 26.3.1", "known_error": "In our tests on 28 metals, its plasma frequencies missed the measured ones by 13% in the median and were mostly too high, most of all in the magnets Fe and FeSn, at 1.7 and 2.6 times the measured."}, "notes": ["BoltzTraP2 interpolated the bands from 3860 irreducible k-points. The sums over the Fermi surface are at 300 K, without spin–orbit coupling. The plasma frequency is Drude's, unscreened. All electrons are taken to have one mean free path λ, which isn't calculated. Correlations that make electrons heavier are left out."], "structure": {"cell": {"a": 4.236, "b": 12.775, "c": 6.304}, "sites": [["Ni", "4i", 0, 0.3416, 0], ["Ag", "2a", 0, 0, 0], ["Ag", "2d", 0, 0, 0.5], ["Ag", "4j", 0, 0.3358, 0.5], ["Zn", "4l", 0, 0.5, 0.2355], ["Zn", "8n", 0, 0.1784, 0.2164]], "relaxed_in": "r²SCAN", "starting_structure": "a calculated one from the Alexandria database"}, "values": {"plasma_frequency_eV": 7.43, "rms_fermi_velocity_1e5_m_per_s": 9.39, "resistivity_times_mean_free_path_1e-16_ohm_m2": 8.57, "lowest_plasma_frequency_eV": 7.3, "highest_plasma_frequency_eV": 7.54, "resistivity_times_mean_free_path_along_best_axis_1e-16_ohm_m2": 8.24, "resistivity_times_mean_free_path_along_worst_axis_1e-16_ohm_m2": 8.77}, "ground_state": {"method": "r²SCAN", "program": "dft", "energy_above_hull_meV_per_atom": 59, "magnetic_order": "none"}, "notes_on_the_results": {"notes": ["The plasma frequency is 7.54 eV along a, 7.46 along c and 7.30 along b, with a root mean square of 7.43. On their own k-mesh, these sums have 0.34 states per eV and atom at the Fermi level.", "The resistivity times λ is 8.24 × 10⁻¹⁶ Ω m² along a, 8.72 along b and 8.77 along c, with a harmonic mean of 8.57."]}, "run_times": {"this_property": ["r²SCAN single point with band energies, 12 runs (12 atoms, 270 k-points): from 9 s (bands at 220 k-points) to 31 s (bands at 1,286 k-points) on 16 vCPUs, summing to 3.3 min.", "BoltzTraP2, band interpolation and Boltzmann transport, 4 runs (12 atoms, 7 bands): from 9 s (88 irreducible k-points) to 19 s (1,428 irreducible k-points) on 4 vCPUs (AMD EPYC), summing to 51 s.", "BoltzTraP2, band interpolation and Boltzmann transport (12 atoms, 7 bands, 3,860 irreducible k-points): 63 s on 32 vCPUs (AMD EPYC).", "Together these used 90 vCPU-minutes."]}}